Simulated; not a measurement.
{"formula": "Zr2FeCu", "space_group": "P4/mmm", "property": "plasma frequency and Fermi velocity", "method": {"name": "r²SCAN", "program": "The DFT code and BoltzTraP2 26.3.1", "known_error": "In our tests on 28 metals, its plasma frequencies missed the measured ones by 13% in the median and were mostly too high, most of all in the magnets Fe and FeSn, at 1.7 and 2.6 times the measured."}, "notes": ["BoltzTraP2 interpolated the bands from 900 irreducible k-points. The sums over the Fermi surface are at 300 K, without spin–orbit coupling. The plasma frequency is Drude's, unscreened. All electrons are taken to have one mean free path λ, which isn't calculated. Correlations that make electrons heavier are left out.", "These are the figures of the magnetic order that is given, and can change much with that order.", "The remaining notes are on the crystal's structure and ground state.", "r²SCAN puts the magnetic metals Cr, Fe and Co too low in energy beside many of their compounds, so one that has been made can seem unstable, most of all where that element is among its competing phases.", "r²SCAN can give a metal moments that are too large, or that the real one lacks, and can choose the wrong order."], "structure": {"cell": {"a": 3.247, "c": 6.443}, "sites": [["Zr", "2g", 0, 0, 0.2418], ["Fe", "1c", 0.5, 0.5, 0], ["Cu", "1d", 0.5, 0.5, 0.5]], "relaxed_in": "r²SCAN", "starting_structure": "a calculated one from the Alexandria database"}, "values": {"plasma_frequency_eV": 4.1, "rms_fermi_velocity_1e5_m_per_s": 3.69, "resistivity_times_mean_free_path_1e-16_ohm_m2": 11.4, "lowest_plasma_frequency_eV": 3.19, "highest_plasma_frequency_eV": 4.49, "resistivity_times_mean_free_path_along_best_axis_1e-16_ohm_m2": 9.58, "resistivity_times_mean_free_path_along_worst_axis_1e-16_ohm_m2": 18.4}, "ground_state": {"method": "r²SCAN", "program": "dft", "energy_above_hull_meV_per_atom": 72, "magnetic_order": "antiferromagnetic"}, "notes_on_the_results": {"notes": ["The plasma frequency is 4.49 eV in the ab plane and 3.19 along c, with a root mean square of 4.10. On their own k-mesh, these sums have 0.80 states per eV and atom at the Fermi level.", "The resistivity times λ is 9.58 × 10⁻¹⁶ Ω m² in the ab plane and 18.4 along c, with a harmonic mean of 11.4."]}, "run_times": {"this_property": ["r²SCAN single point with band energies, 8 runs (8 atoms, 1,600 k-points, spin-polarised): from 22 s to 40 s (both of those: bands at 320 k-points) on 16 vCPUs (AMD EPYC), summing to 4.2 min.", "BoltzTraP2, band interpolation and Boltzmann transport, 4 runs (8 atoms, 14 bands): from 5 s (72 irreducible k-points) to 10 s (900 irreducible k-points) on 4 vCPUs (Intel Xeon), summing to 28 s.", "Together these used 70 vCPU-minutes."]}}